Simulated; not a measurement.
{"formula": "Co2CuAl3", "space_group": "P4/mmm", "property": "relaxed structure and formation energy", "method": {"name": "r²SCAN", "program": "dft", "known_error": "On magnetic metals in our tests, it missed measured formation enthalpies by 0.08 eV per atom and volumes by 2% on average. Its competing phases and elements may have used any of our builds. Put on one zero, their energies agreed within 0.13 meV per atom in nine of ten, but about one magnetic run in fifty ended in another state."}, "notes": ["A learned potential took the relaxation's first steps, and DFT finished it. No distortion of lower symmetry was looked for, except any that an order of spins or orbitals brings, so the crystal may be unstable against one.", "The hull is built from a list of measured and predicted phases of these elements, in the same method. Most of those were relaxed by a learned potential and then loosely by DFT, which in a few left the potential's cell as it was.", "In our tests the cohesive energies of 22 transition metals missed by 0.4 eV per atom on average, and a compound carries its elements' errors in proportion.", "The states at the Fermi level are averaged over about 0.1 eV.", "A label such as Al1 counts that element's sites, in the structure's order.", "The formation energy is relative to ferromagnetic fcc Co (lower in r²SCAN than its usual form), fcc Cu and fcc Al.", "Our list of phases has no other structure of this formula, so none was compared.", "r²SCAN puts the magnetic metals Cr, Fe and Co too low in energy beside many of their compounds, so one that has been made can seem unstable, most of all where that element is among its competing phases. In our tests, the formation energies of CoSb, Co₂P, Zr₂Co, HfCo₂, FeGe, FeSi and Cr₃Si lay about 0.1 to 0.2 eV per atom above measured ones, but those of Pt's alloys with Cr or Fe (CrPt₃, FePt, FePt₃ and Fe₃Pt) lay about as far below.", "r²SCAN can give a metal moments that are too large, or that the real one lacks, and can choose the wrong order."], "caution": "Some of these results are doubtful; see the notes after them.", "structure": {"cell": {"a": 2.848, "c": 8.803}, "sites": [["Co", "2g", 0, 0, 0.337], ["Cu", "1a", 0, 0, 0], ["Al", "1d", 0.5, 0.5, 0.5], ["Al", "2h", 0.5, 0.5, 0.1797]], "relaxed_in": "r²SCAN", "before_relaxation": {"source": "a calculated one from the Alexandria database", "space_group": "P4/mmm", "cell": {"a": 2.855, "c": 8.95}, "sites": [["Co", "2g", 0, 0, 0.3383], ["Cu", "1a", 0, 0, 0], ["Al", "1d", 0.5, 0.5, 0.5], ["Al", "2h", 0.5, 0.5, 0.18]]}}, "values": {"formation_energy_eV_per_atom": -0.441, "energy_above_hull_meV_per_atom": 7, "cohesive_energy_eV_per_atom": 4.46, "band_gap_eV": 0.0, "states_at_fermi_level_per_eV_per_atom": 0.24, "unenhanced_sommerfeld_coefficient_mJ_per_K2_per_mol_of_atoms": 0.57, "density_g_per_cm3": 6.1, "volume_Å3_per_atom": 11.9, "magnetic_order": "antiferromagnetic", "kind_of_order_is_decided_in_this_method": true, "net_moment_μB_per_formula_unit": 0.0, "dimensions_of_bonding": 3, "is_polar": false, "nearest_neighbours_Å": {"Co–Al": 2.44, "Cu–Al": 2.56}, "neighbours": {"Co": "8 Al (4 at 2.44 and 4 at 2.47 Å) and 5 Co (4 at 2.85 and 1 at 2.87 Å)", "Cu": "8 Al at 2.56 Å and 4 Cu at 2.85 Å", "Al1": "8 Co at 2.47 Å and 6 Al (2 at 2.82 and 4 at 2.85 Å)", "Al2": "4 Co at 2.44 Å, 4 Cu at 2.56 Å and 5 Al (1 at 2.82 and 4 at 2.85 Å)"}, "shortest_distances_of_other_pairs_Å": {"Co–Cu": 2.97}, "lowest_mixture_of_other_formulas": [{"formula": "CoCuAl2", "space_group": "P4/mmm", "share_of_atoms": 0.667, "formation_energy_eV_per_atom": -0.402, "structure_is_from": "Alexandria"}, {"formula": "CoAl", "space_group": "Pm-3m", "share_of_atoms": 0.333, "formation_energy_eV_per_atom": -0.537, "structure_is_from": "the Materials Project"}], "energy_above_that_mixture_meV_per_atom": 7}, "notes_on_the_results": {"notes": ["The relaxed crystal is itself among the listed phases, one from Alexandria.", "In its magnetic order, a distortion strains the crystal by up to 0.9%, which is averaged out in the structure that is given.", "Its electrons could fill whole bands, but these overlap the next by at least 1.11 eV."]}, "run_times": {"relaxation_and_ground_state": ["The learned potential PET-OMat, first guess at the structure, which DFT may not use (6 atoms): 7 s on 4 vCPUs (Intel Xeon).", "r²SCAN single point, 15 runs: from 6 s (6 atoms, 588 k-points, light settings) to 25 s (6 atoms, 1,152 k-points, spin-polarised) on 4 vCPUs (AMD EPYC), summing to 3.4 min.", "r²SCAN single point, 11 runs (spin-polarised): from 8 s (12 atoms, 400 k-points, light settings) to 27 s (24 atoms, 192 k-points, light settings) on 16 vCPUs (AMD EPYC), summing to 2.5 min.", "r²SCAN relaxation, 8 runs (spin-polarised): from 10 s (6 atoms, 1,152 k-points, 4 steps) to 24 s (12 atoms, 320 k-points, 7 steps) on 16 vCPUs (AMD EPYC), summing to 2.3 min.", "r²SCAN relaxation (6 atoms, 486 k-points, spin-polarised, 5 steps): 20 s on 4 vCPUs (AMD EPYC).", "r²SCAN single point, 3 runs (12 atoms, spin-polarised, light settings): from 22 s (400 k-points) to 37 s (294 k-points) on 4 vCPUs (AMD EPYC), summing to 93 s.", "r²SCAN single point with band energies (12 atoms, 576 k-points, bands at 270 k-points, spin-polarised): 29 s on 16 vCPUs (AMD EPYC).", "Together these used 1.8 vCPU-hours."]}}